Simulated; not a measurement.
{"formula": "MnGaCr4S8", "space_group": "F-43m", "property": "magnetic moments under pressure", "method": {"name": "r²SCAN, from cells of slightly less and more volume with the shape and atoms relaxed, at 0 K", "program": "dft", "known_error": "In our tests of r²SCAN on three strongly magnetic metals, the net moment's fall with pressure was within 12% of the measured one in two of them, but three times too small in YFe₂, and in 29 crystals whose d ln m/d ln V was 1 or more, another meta-GGA found no magnetic order in half, and typically differed by a factor of two in the rest."}, "notes": ["r²SCAN can give V, Cr or Mn moments that are too large, or that the real metal lacks, and may then make it far too soft. In one test, on ten metals in which a third or more of the atoms were of those elements and had at least 1 μB, three bulk moduli were 24 to 43% below the measured ones, and the rest within 18%.", "The remaining notes are on the crystal's structure and ground state.", "Without a U, r²SCAN can turn an insulating sulfide or selenide with moments into a metal, as r²SCAN did GaV₄S₈ in our tests, though most such metals had no gap in HSE06 either.", "r²SCAN can give a metal moments that are too large, or that the real one lacks, and can choose the wrong order."], "values": {"log_moment_slope_with_log_volume": 0.49, "hydrostatic_bulk_modulus_GPa": 86.0}, "structure": {"cell": {"a": 10.06}, "sites": [["Mn", "4a", 0, 0, 0], ["Ga", "4c", 0.25, 0.25, 0.25], ["Cr", "16e", 0.6277, 0.6277, 0.6277], ["S", "16e", 0.3841, 0.3841, 0.3841], ["S", "16e", 0.8648, 0.8648, 0.8648]], "relaxed_in": "r²SCAN", "starting_structure": "a guess, made by putting other elements into another crystal's structure, and relaxing or resizing it with learned potentials"}, "ground_state": {"method": "r²SCAN", "program": "dft", "energy_above_hull_meV_per_atom": 13, "magnetic_order": "ferrimagnetic"}, "notes_on_the_results": {"notes": ["With 2% less and more volume (steps of 0.02 in ln V), and the shape and atoms relaxed, in the same magnetic order, the pressure changes by +1.80 and −1.64 GPa, which is a bulk modulus of 86.0 GPa.", "The integral of the spin density's size, which is 1.29 μB per atom, changes by −0.98% when squeezed and by +0.98% when stretched, so d ln m/d ln V is 0.49. The net moment changes by −0.009 and +0.010 μB per formula unit.", "The remaining notes are on the crystal's structure and ground state.", "The ground state's Fermi level lies about 1.0 eV above a gap of about 0.4 eV, with 1 electron between them for every 14 atoms."]}, "run_times": {"this_property": ["r²SCAN relaxation in a fixed cell, 3 runs (14 atoms, 7×7×7 k-mesh, spin-polarised): from 15 s (1 step) to 35 s (3 steps) on 16 vCPUs (AMD EPYC), summing to 72 s."]}}